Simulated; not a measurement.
{"material": "amorphous La₀.₆Sc₀.₄O₁.₅ on AlGaAs₂", "family": "amorphous insulators on silicon, germanium and other cubic channels", "design": {"channel": "AlGaAs2", "host": "La", "guest": "Sc", "share": 0.4, "nitrogen": 0}, "what": "one cell of amorphous La₀.₆Sc₀.₄O₁.₅", "formula": "La24Sc16O60", "method": "Quenched from the melt with the learned potential PET-MAD, which also gave the vibrations, and relaxed with its cell in r²SCAN (our DFT code). The gap with vibrations is from one snapshot, so its difference from the gap at rest is noisy. A gap is at Γ. It passes over one filled level for every 20 anions, and up to as many empty ones that are spread over fewer than ten atoms. The optical permittivity is from r²SCAN in VASP.", "check_against_measurements": {"summary": "This method failed its check, against internal photoemission from one group on 12 channels and photoemission from seven groups on silicon. Between channels, a change in the insulator's conduction edge over the channel's valence edge was 0.68 eV off (root mean square), where 0.5 was allowed and predicting no change gives 0.70. A change of insulator was 0.69 eV off for electrons, against 0.64, and 0.87 for holes, against 0.92. Without silica, both were about twice as far off as predicting no change. Against internal photoemission, the conduction edges of insulators other than silica lay 0.5 eV too low on silicon, on average, and 0.5 eV too high on germanium. Barriers for holes were 0.7 eV too high on average, and Al₂O₃'s and HfO₂'s on silicon 0.9 to 2.3 eV too high. Nine of the alloy channels weren't compared, SiGe among them. The channel's gap, which the barrier for electrons subtracts, is unchecked, as are the density, the permittivity and the bonds.", "properties": {}}, "caveats": ["By our own rule, a cell is partly crystallised if its cations' strongest Bragg peak is over half a perfect crystal's. Glassy ones have 0.15 to 0.4 of it, and some lie between.", "The hybrid's gaps of these glasses can miss those of real films by about 2 eV either way. Silica's is 9.9 eV against a measured 8.9 (Afanas'ev and Stesmans, 2000)."], "quench_ps": 13.8, "partly_crystallised": false, "density_g_cm3": 5.29, "optical_permittivity_zz": 4.123, "gap_ev": {"r2scan": 4.036, "hse06": 5.111, "dielectric_dependent_pbe0": 5.786, "dielectric_dependent_pbe0_with_vibrations": 5.618}, "cations": {"La": {"anions_around": 6.375, "median_bond_angstrom": 2.462}, "Sc": {"anions_around": 5.438, "median_bond_angstrom": 2.109}}, "largest_force_left_ev_angstrom": 0.039, "structure_from_learned_potential": {"lattice_angstrom": [[11.689, 0.0, 0.0], [0.0, 11.689, 0.0], [0.0, 0.0, 11.689]], "sites_fractional": [["La", 0.4318, 0.1767, 0.3352], ["O", 0.0747, 0.9924, 0.1336], ["O", 0.7061, 0.9428, 0.9058], ["Sc", 0.3685, 0.6496, 0.5844], ["La", 0.6543, 0.5995, 0.6631], ["La", 0.4195, 0.1289, 0.7283], ["Sc", 0.1201, 0.6693, 0.4904], ["La", 0.6844, 0.4011, 0.3524], ["O", 0.8341, 0.5308, 0.2979], ["O", 0.1365, 0.0153, 0.6352], ["O", 0.4695, 0.8158, 0.3167], ["La", 0.7397, 0.6262, 0.1339], ["O", 0.3028, 0.7101, 0.7385], ["Sc", 0.5741, 0.0017, 0.9919], ["O", 0.3122, 0.4553, 0.202], ["Sc", 0.2227, 0.8632, 0.6981], ["La", 0.9294, 0.3882, 0.6115], ["O", 0.441, 0.0976, 0.9327], ["La", 0.8431, 0.6862, 0.4246], ["Sc", 0.6934, 0.1836, 0.1778], ["O", 0.556, 0.9671, 0.4846], ["O", 0.7963, 0.9938, 0.4589], ["Sc", 0.5581, 0.8891, 0.6491], ["O", 0.8124, 0.741, 0.6201], ["Sc", 0.4606, 0.3926, 0.8129], ["La", 0.9714, 0.8461, 0.0178], ["O", 0.1946, 0.5145, 0.9509], ["O", 0.0162, 0.6567, 0.0939], ["Sc", 0.7913, 0.0764, 0.8412], ["La", 0.205, 0.6214, 0.138], ["La", 0.7262, 0.3598, 0.8947], ["O", 0.2887, 0.3038, 0.3972], ["Sc", 0.4689, 0.4766, 0.1437], ["O", 0.5518, 0.315, 0.1921], ["La", 0.1685, 0.1853, 0.5018], ["La", 0.9954, 0.43, 0.2762], ["O", 0.6627, 0.179, 0.9987], ["La", 0.9526, 0.9308, 0.5696], ["O", 0.4589, 0.5408, 0.7258], ["O", 0.8754, 0.0739, 0.6933], ["La", 0.8792, 0.158, 0.3755], ["O", 0.2311, 0.5387, 0.553], ["O", 0.2669, 0.7769, 0.5014], ["O", 0.8141, 0.0643, 0.1992], ["O", 0.789, 0.4787, 0.7396], ["Sc", 0.9457, 0.6655, 0.7025], ["La", 0.6573, 0.1479, 0.5609], ["O", 0.2571, 0.8243, 0.1542], ["O", 0.8964, 0.7151, 0.8635], ["O", 0.6034, 0.0405, 0.72], ["O", 0.5127, 0.7426, 0.5453], ["O", 0.0228, 0.5179, 0.7605], ["Sc", 0.2859, 0.4727, 0.3868], ["O", 0.6333, 0.6408, 0.9527], ["O", 0.5559, 0.0586, 0.159], ["La", 0.2646, 0.0109, 0.0236], ["La", 0.205, 0.4694, 0.7383], ["O", 0.7812, 0.3035, 0.5047], ["O", 0.8087, 0.4686, 0.0319], ["O", 0.5819, 0.5526, 0.2435], ["O", 0.1474, 0.5724, 0.3338], ["O", 0.0431, 0.0525, 0.4167], ["O", 0.0214, 0.7928, 0.4089], ["O", 0.9333, 0.0209, 0.9248], ["O", 0.6742, 0.5681, 0.4732], ["O", 0.5745, 0.2862, 0.7641], ["La", 0.0632, 0.1189, 0.7903], ["O", 0.4636, 0.1894, 0.5438], ["La", 0.4454, 0.6959, 0.8842], ["La", 0.1411, 0.9193, 0.3086], ["O", 0.0514, 0.3594, 0.0984], ["La", 0.6636, 0.945, 0.3132], ["O", 0.9742, 0.574, 0.5361], ["La", 0.9799, 0.5193, 0.9554], ["O", 0.3889, 0.9316, 0.6515], ["O", 0.0708, 0.7696, 0.6503], ["O", 0.317, 0.3089, 0.8025], ["Sc", 0.4221, 0.7953, 0.1555], ["O", 0.3404, 0.1873, 0.13], ["O", 0.697, 0.7512, 0.3097], ["Sc", 0.5529, 0.6654, 0.3838], ["O", 0.1422, 0.166, 0.9689], ["O", 0.826, 0.2938, 0.2325], ["O", 0.422, 0.5612, 0.4297], ["O", 0.5961, 0.7713, 0.7699], ["Sc", 0.7299, 0.7717, 0.8948], ["O", 0.4647, 0.3888, 0.9875], ["O", 0.877, 0.2363, 0.8833], ["La", 0.2348, 0.3307, 0.0287], ["O", 0.7924, 0.7979, 0.0605], ["O", 0.4639, 0.8683, 0.0091], ["La", 0.9616, 0.1627, 0.0702], ["O", 0.6459, 0.1715, 0.3523], ["O", 0.4083, 0.6403, 0.0865], ["O", 0.1973, 0.9401, 0.8542], ["Sc", 0.4881, 0.2217, 0.0506], ["O", 0.305, 0.0198, 0.3846], ["O", 0.0188, 0.304, 0.4274], ["Sc", 0.3973, 0.8938, 0.4629], ["O", 0.0991, 0.2875, 0.6688]]}, "structure_after_r2scan": {"lattice_angstrom": [[11.896, -0.013, 0.393], [-0.013, 11.364, -0.314], [0.393, -0.314, 11.662]], "sites_fractional": [["La", 0.426, 0.1631, 0.3012], ["O", 0.0669, 0.0047, 0.1704], ["O", 0.7251, 0.9321, 0.8907], ["Sc", 0.366, 0.637, 0.5783], ["La", 0.6384, 0.5746, 0.6538], ["La", 0.3632, 0.0924, 0.736], ["Sc", 0.1182, 0.6623, 0.5023], ["La", 0.6885, 0.3749, 0.3336], ["O", 0.8517, 0.5062, 0.2916], ["O", 0.1771, 0.0264, 0.6434], ["O", 0.4756, 0.8048, 0.3184], ["La", 0.76, 0.6163, 0.1423], ["O", 0.2775, 0.6912, 0.736], ["Sc", 0.5648, 0.9965, 0.911], ["O", 0.3433, 0.4738, 0.1828], ["Sc", 0.2088, 0.8504, 0.6984], ["La", 0.9221, 0.3662, 0.6193], ["O", 0.4259, 0.1083, 0.9184], ["La", 0.8435, 0.6641, 0.4337], ["Sc", 0.6811, 0.137, 0.1625], ["O", 0.5352, 0.973, 0.505], ["O", 0.7841, 0.0003, 0.4764], ["Sc", 0.5507, 0.8711, 0.6513], ["O", 0.8096, 0.7387, 0.6239], ["Sc", 0.4633, 0.3589, 0.7564], ["La", 0.9155, 0.9038, 0.0696], ["O", 0.2278, 0.5577, 0.954], ["O", 0.0368, 0.7306, 0.113], ["Sc", 0.8004, 0.0901, 0.8615], ["La", 0.2292, 0.6472, 0.1474], ["La", 0.7213, 0.4082, 0.888], ["O", 0.2913, 0.297, 0.3842], ["Sc", 0.4956, 0.5156, 0.099], ["O", 0.5664, 0.2789, 0.1767], ["La", 0.1688, 0.1757, 0.4976], ["La", 0.0261, 0.4377, 0.3123], ["O", 0.6533, 0.1497, 0.9823], ["La", 0.9308, 0.9191, 0.5787], ["O", 0.4377, 0.5235, 0.7079], ["O", 0.898, 0.0656, 0.7165], ["La", 0.8863, 0.1332, 0.3594], ["O", 0.2331, 0.5272, 0.5419], ["O", 0.2635, 0.7698, 0.5097], ["O", 0.7958, 0.0147, 0.208], ["O", 0.8048, 0.5161, 0.7297], ["Sc", 0.9233, 0.6544, 0.7194], ["La", 0.6379, 0.1581, 0.5721], ["O", 0.2845, 0.8629, 0.1595], ["O", 0.8819, 0.717, 0.8836], ["O", 0.5764, 0.0286, 0.7383], ["O", 0.5177, 0.727, 0.543], ["O", 0.0279, 0.527, 0.7754], ["Sc", 0.3032, 0.4686, 0.3672], ["O", 0.6388, 0.59, 0.9773], ["O", 0.5414, 0.0098, 0.1735], ["La", 0.2387, 0.0282, 0.0377], ["La", 0.2049, 0.4654, 0.7303], ["O", 0.7856, 0.2822, 0.493], ["O", 0.8585, 0.4654, 0.0215], ["O", 0.5961, 0.5366, 0.2278], ["O", 0.1693, 0.5799, 0.3331], ["O", 0.0346, 0.033, 0.4385], ["O", 0.017, 0.7742, 0.4198], ["O", 0.9241, 0.0685, 0.9603], ["O", 0.6719, 0.5456, 0.463], ["O", 0.6288, 0.353, 0.7219], ["La", 0.0687, 0.1237, 0.7986], ["O", 0.4535, 0.2297, 0.627], ["La", 0.4086, 0.6927, 0.8751], ["La", 0.1343, 0.9024, 0.3117], ["O", 0.0802, 0.4249, 0.1107], ["La", 0.6542, 0.9291, 0.3323], ["O", 0.9807, 0.5436, 0.5221], ["La", 0.016, 0.5821, 0.9717], ["O", 0.3841, 0.8947, 0.6652], ["O", 0.0574, 0.7658, 0.6568], ["O", 0.3027, 0.312, 0.8137], ["Sc", 0.4509, 0.8466, 0.1443], ["O", 0.3448, 0.1939, 0.124], ["O", 0.7096, 0.7354, 0.3226], ["Sc", 0.5589, 0.6506, 0.3763], ["O", 0.132, 0.1987, 0.9782], ["O", 0.8149, 0.2541, 0.2041], ["O", 0.4332, 0.544, 0.4278], ["O", 0.5851, 0.7499, 0.7784], ["Sc", 0.7147, 0.7572, 0.9106], ["O", 0.4862, 0.3851, 0.9581], ["O", 0.8624, 0.2656, 0.8601], ["La", 0.255, 0.3531, 0.0196], ["O", 0.7404, 0.7965, 0.0765], ["O", 0.4623, 0.8721, 0.9714], ["La", 0.9434, 0.2756, 0.0448], ["O", 0.6259, 0.1624, 0.3553], ["O", 0.4237, 0.6722, 0.0831], ["O", 0.1993, 0.9546, 0.8546], ["Sc", 0.4944, 0.2282, 0.0301], ["O", 0.3036, 0.0151, 0.3931], ["O", 0.02, 0.2829, 0.4266], ["Sc", 0.3897, 0.8874, 0.464], ["O", 0.0943, 0.2834, 0.6682]]}, "run_times": ["r²SCAN and HSE06 on the channel's crystal in our DFT code (8 atoms): 41 s on 16 vCPUs (AMD EPYC).", "melt, quench and vibrations of the glass with PET-MAD, 6 runs (100 atoms): 939 to 1,345 s each on 4 vCPUs (Intel Xeon).", "r²SCAN relaxation of the glass in our DFT code, 6 runs (100 atoms): 107 to 653 s each on 16 vCPUs (AMD EPYC, Intel Xeon).", "levels of the glass in our DFT code, once with HSE06 and twice with dielectric-dependent PBE0, 6 runs (100 atoms): 253 to 316 s each on 16 vCPUs (AMD EPYC).", "melt and quench of the insulator on the channel with PET-MAD, 10 runs (225 atoms): 417 to 1,212 s each on 16 vCPUs (AMD EPYC, Intel Xeon).", "r²SCAN relaxation of the stack in our DFT code, 10 runs (225 atoms): 354 to 557 s each on 16 vCPUs (AMD EPYC, Intel Xeon)."]}